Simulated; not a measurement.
{"formula": "TiSnO4", "space_group": "Cmmm", "property": "electronic permittivity and Born charges", "method": {"name": "HSE06 perturbation theory, with the ions held, on the structure from r²SCAN", "program": "dft", "known_error": "In our tests of HSE06 on 19 crystals without moments, the electronic permittivity was typically 2% from the measured one, and at worst 35% too low."}, "notes": ["The indices and the reflectance, at normal incidence, hold well below the gap and above the vibrations, and the polarisability is by Clausius and Mossotti's relation. A single permittivity is a mean over directions, and the single index and the reflectance follow from the mean electronic permittivity. The principal indices are listed lowest first, and the birefringence is their spread.", "Tensors have x along a and y in the plane of a and b, and a Born tensor is that of the atom at its site's listed position, with a row for each direction of the field. An element's sites are numbered in the structure's order.", "The values leave out spin–orbit coupling.", "The remaining notes are on the crystal's structure and ground state.", "The gap in r²SCAN is typically 20 to 30% too narrow, by our tests."], "caution": "Some of these results are doubtful; see the notes after them.", "structure": {"cell": {"a": 6.619, "b": 6.643, "c": 3.071}, "sites": [["Ti", "2a", 0, 0, 0], ["Sn", "2c", 0.5, 0, 0.5], ["O", "4g", 0.2969, 0, 0], ["O", "4j", 0, 0.1871, 0.5]], "relaxed_in": "r²SCAN", "starting_structure": "a calculated one from the Materials Project"}, "values": {"electronic_permittivity": 4.78, "refractive_index": 2.19, "principal_refractive_indices": [2.068, 2.175, 2.312], "birefringence": 0.244, "reflectance_below_the_gap": 0.139, "electronic_polarisability_Å3_per_formula_unit": 8.99, "electronic_permittivity_tensor": [[4.73, 0, 0], [0, 4.28, 0], [0, 0, 5.35]], "born_charges_e": [{"site": "Ti", "mean": 5.77, "tensor": [[6.07, 0, 0], [0, 3.95, 0], [0, 0, 7.3]]}, {"site": "Sn", "mean": 4.76, "tensor": [[4.62, 0, 0], [0, 5.24, 0], [0, 0, 4.4]]}, {"site": "O1", "mean": -2.53, "tensor": [[-4.02, 0, 0], [0, -1.36, 0], [0, 0, -2.22]]}, {"site": "O2", "mean": -2.73, "tensor": [[-1.32, 0, 0], [0, -3.24, 0], [0, 0, -3.63]]}]}, "ground_state": {"method": "r²SCAN", "program": "dft", "energy_above_hull_meV_per_atom": 25, "magnetic_order": "none"}, "notes_on_the_results": {"notes": ["The structure's stability wasn't tested in HSE06. In r²SCAN a vibration at Γ is imaginary, at 105i cm⁻¹."]}, "run_times": {"this_property": ["HSE06 single point (6 atoms, 64 k-points): 7 s on 16 vCPUs (AMD EPYC).", "HSE06 DFPT permittivity and Born charges with their ground state (6 atoms, 64 k-points, 64-point k-mesh for the field's response in a reduced basis, 672-point k-mesh for the sum of the electric susceptibility, 4×4×4 k-mesh for the exact exchange in that response): 9.1 min on 32 vCPUs (AMD EPYC).", "Together these used 4.9 vCPU-hours."]}}